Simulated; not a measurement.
{"formula": "Al2S3", "space_group": "R-3c", "property": "orbital make-up of the electronic states", "method": {"name": "r²SCAN, with Löwdin's projections of the states", "program": "our DFT code", "known_error": "In our tests on 61 crystals, our DFT code and VASP agreed within 0.05 eV on a centre and 1 point on a share nine times in ten, but another choice of orbitals often changes a share by 10 to 60% of itself, and typically moves a centre by 0.1 eV, or by 0.3 for an early metal's d and 0.7 for a metal's p."}, "notes": ["Our DFT code projects the states on free atoms' orbitals, made orthogonal by Löwdin's method, and our own script averages over energy, so counts and shares are approximate.", "A shell's centre is the mean energy of the middle 80% of its filled states, over all its element's atoms, and its marks are the means around their 10% and 90% points. Its count includes its share of the bonds, so a formally empty shell has one too.", "Energies are from the valence-band top, and states are counted down to −17 eV. A shell may have gaps between its marks, so its centre is a mean and needn't be a level. Weight in a distant band can pull a mark far out, and the centre too.", "The shares of the highest filled and the lowest empty state are means over any states that are degenerate with them. Those within 0.3 eV can differ, since a flatter band nearby can outweigh that state.", "The remaining notes are on the crystal's structure and ground state.", "A real form can lie above another if it is made at high pressure or temperature. DFT can also misrank two forms, as r²SCAN puts rutile above anatase, and hcp Co above bcc.", "The gap in r²SCAN is typically 20 to 30% too narrow, by our tests."], "caution": "Some of these results are doubtful; see the notes after them.", "values": {"filled_shells": {"Al 3p": {"electrons_per_atom": 1.7, "centre_eV": null, "lower_mark_eV": null, "upper_mark_eV": -1.5}, "S 3p": {"electrons_per_atom": 4.7, "centre_eV": -2.6, "lower_mark_eV": -5.8, "upper_mark_eV": -0.6}}, "shares_within_0.3_eV_of_the_valence_band_top_percent": {"S 3p": 93, "Al 3p": 4, "the rest": 2}, "shares_within_0.3_eV_of_the_conduction_band_bottom_percent": {"S 3p": 28, "Al 3p": 11, "the rest": 60}, "shares_of_the_highest_filled_state_percent": {"S 3p": 96, "Al 3p": 2, "the rest": 2}, "shares_of_the_lowest_empty_state_percent": {"S 3p": 27, "Al 3p": 11, "the rest": 62}}, "structure": {"cell": {"a": 6.04, "c": 16.372}, "sites": [["Al", "12c", 0, 0, 0.1514], ["S", "18e", 0.3066, 0, 0.25]], "relaxed_in": "r²SCAN", "starting_structure": "a calculated one from the Materials Project"}, "ground_state": {"method": "r²SCAN", "program": "our DFT code", "energy_above_hull_meV_per_atom": 38, "magnetic_order": "none"}, "notes_on_the_results": {"notes": ["Part of Al 3p lies far down, among the s bands, which pull its lower mark down to −13.3 eV, and can pull its centre too, which comes out at −6.64 eV, so neither is given as a value.", "The rest of the states lies in shells that aren't named, such as most elements' outer s, or in no orbital, as between the atoms. At the conduction-band bottom it is so large that the named shells are a poor description.", "The remaining notes are on the crystal's structure and ground state.", "The crystal lies 38 meV per atom above another structure of this formula, one from the Materials Project in space group I4_1/amd."]}, "run_times": {"this_property": ["Our DFT code, r²SCAN single point with density of states (10 atoms, 5×5×5 k-mesh, 11×11×11 k-mesh for the density of states): 6 s on 16 vCPUs (AMD EPYC)."]}}